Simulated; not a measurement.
{"formula": "CoZr2S4", "space_group": "Cm", "property": "a calculation that gave no result", "of": {"calculation": "the phonons' Boltzmann equation", "settings": {"functional": "r2SCAN", "temperature": 300, "grain": 100}}, "method": {"name": "the phonons' Boltzmann equation, for the crystal as relaxed in r²SCAN", "program": "dft"}, "notes": ["The remaining notes are on the crystal's structure and ground state.", "r²SCAN's large moments can open a gap in a chalcogenide or pnictide of Fe, Co or Ni that is really a metal, as FeSe is, though a real gap may also be over twice as wide.", "r²SCAN can choose the wrong magnetic order, or give one to a crystal that really has none.", "r²SCAN puts the magnetic metals Cr, Fe and Co too low in energy beside many of their compounds, so this crystal's energy above the hull may be too high."], "caution": "The crystal's structure or ground state is in some doubt; see the notes after the results.", "structure": {"cell": {"a": 13.263, "b": 3.669, "c": 6.32, "beta": 117.77}, "sites": [["Co", "2a", 0, 0, 0], ["Zr", "2a", 0.1778, 0, 0.4995], ["Zr", "2a", 0.6751, 0, 0.0109], ["S", "2a", 0.0517, 0, 0.7096], ["S", "2a", 0.3036, 0, 0.2956], ["S", "2a", 0.5441, 0, 0.2108], ["S", "2a", 0.8033, 0, 0.7916]], "relaxed_in": "r²SCAN", "starting_structure": "a calculated one from the Materials Project"}, "ground_state": {"method": "r²SCAN", "program": "dft", "energy_above_hull_meV_per_atom": 43, "magnetic_order": "ferromagnetic", "kind_of_order_is_decided_in_this_method": false}, "notes_on_the_results": {"notes": ["The conductivity isn't settled, since in 1 of the first 2 pairs of displaced supercells the electrons settled with other magnetic moments than the crystal's at rest.", "The remaining notes are on the crystal's structure and ground state.", "The magnetic order is undecided, since an order that lay near or below parallel spins in rougher runs has no final run on this structure.", "A distortion to a lower symmetry strains the crystal by up to 0.3% and shifts atoms by up to 0.07 Å, which is averaged out in the structure that is given."]}, "run_times": {"this_calculation": ["Drawing of randomly displaced supercells: 2 s on 4 vCPUs (AMD EPYC).", "r²SCAN single point, 4 runs (spin-polarised): from 2.7 min (84 atoms, 16 k-points) to 6.5 min (140 atoms, 2×2×2 k-mesh) on 16 vCPUs (AMD EPYC), summing to 19 min.", "Together these used 5.0 vCPU-hours."]}}